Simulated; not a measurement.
{"formula": "In2BP3O12", "space_group": "P6_3/m", "property": "relaxed structure and ground state", "method": {"name": "vdW-DF3-opt2", "program": "VASP 6.6.1", "in_general": "The crystal is relaxed with density functional theory in VASP, a plane-wave PAW code, using vdW-DF3-opt2, a nonlocal van der Waals functional, with spin. DFT starts from a learned potential's guess (PET-MAD or PET-OMat) where that lies near the starting structure, and from the starting structure too where the guess goes far. A few collinear magnetic orders are tried wherever a moment survives, and the relaxation keeps the starting symmetry unless such an order lowers it. All this is at 0 K, for perfectly ordered crystals, without zero-point energy, spin–orbit coupling or a Hubbard U. VASP gives the energies, forces and stresses, and our own optimiser moves the atoms and the cell, with the stress corrected for the finite cutoff."}, "structure": {"cell": {"a": 8.185, "c": 7.81}, "sites": [["In", "4f", "1/3", "2/3", 0.044], ["B", "2a", 0, 0, 0.25], ["P", "6h", 0.3494, 0.0423, 0.25], ["O", "6h", 0.0669, 0.1903, 0.25], ["O", "6h", 0.1212, 0.5158, 0.25], ["O", "12i", 0.1558, 0.7408, 0.5852]], "relaxed_in": "vdW-DF3-opt2", "starting_structure": "a measured one from the Crystallography Open Database", "before_relaxation": {"space_group": "P6_3/m", "cell": {"a": 8.17, "c": 7.737}, "sites": [["In", "4f", "1/3", "2/3", 0.0442], ["B", "2a", 0, 0, 0.25], ["P", "6h", 0.3506, 0.0417, 0.25], ["O", "6h", 0.0611, 0.188, 0.25], ["O", "6h", 0.1251, 0.5137, 0.25], ["O", "12i", 0.1539, 0.7338, 0.5866]]}}, "values": {"volume_Å3_per_atom": 12.59, "density_g_per_cm3": 3.85, "formation_energy_eV_per_atom": -2.213, "band_gap_eV": 3.98, "least_direct_gap_eV": 3.98, "magnetic_order": "none"}, "measured": ["Measured at an unlisted temperature: a = 8.170 Å and c = 7.737 Å (Zhang et al., Journal of Solid State Chemistry, 2010; COD 1563587). The relaxed volume is 1.3% larger. In the measured cell, the relaxed fractional coordinates put every atom within 0.06 Å of its measured place."], "notes_on_the_results": {"notes": ["Relaxed In₂BP₃O₁₂: space group P6_3/m, 36 atoms in the primitive cell, 12.59 Å³ per atom, 3.85 g/cm³", "Neighbours: In has 6 O (3 at 2.09 and 3 at 2.23 Å) [InO₆ octahedron, angles 74 to 99°]. B has 3 O at 1.37 Å. P has 4 O (2 at 1.52, 1 at 1.56 and 1 at 1.60 Å). O1 has 1 B at 1.37 Å and 1 P at 1.60 Å (B–O–P 131°). O2 has 1 P at 1.56 Å and 2 In at 2.23 Å. O3 has 1 P at 1.52 Å and 1 In at 2.09 Å (P–O–In 139°). The shortest In–In distance is 3.22 Å.", "Formation energy: −2.213 eV per atom, from tetragonal In (space group I4/mmm), α-rhombohedral B (space group R-3m), black P (space group Cmce; measured enthalpies usually start from red P or else from white P, which lies higher) and O₂ molecules.", "Magnetism: no moments survive from a start with parallel spins.", "Band gap (vdW-DF3-opt2): 3.98 eV, direct, at Γ."]}, "run_times": {"this_calculation": ["The learned potential PET-MAD, first guess at the structure, which DFT may not use (36 atoms): 11 s on 4 vCPUs (AMD EPYC).", "VASP, vdW-DF3-opt2 single point, 2 runs (36 atoms): 3.2 min (3×3×3 k-mesh, spin-polarised, light settings) and 7.4 min (4×4×4 k-mesh) on 32 vCPUs (AMD EPYC).", "The learned potential PET-OMat, finite-difference Hessian to precondition DFT's relaxation (36 atoms): 15 s on 4 vCPUs (AMD EPYC).", "VASP, vdW-DF3-opt2 relaxation (36 atoms, 3×3×3 k-mesh, 4 steps): 5.1 min on 32 vCPUs (Intel Xeon).", "VASP, vdW-DF3-opt2 single point with band energies (36 atoms, 3×3×3 k-mesh, bands at 51 k-points): 9.9 min on 32 vCPUs (AMD EPYC).", "Together these used 14 vCPU-hours."]}}